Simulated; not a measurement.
{"material": "Fm-3m MgO(100) on Fm-3m Ni(111)", "what": "A dielectric film's permittivity, and the inverse capacitance of its ideal interface, calculated in r²SCAN+rVV10", "check_against_measurements": "The interface capacitance from this method failed its check against measurements, so it is only an ideal, abrupt interface's and shouldn't be taken for a real device's. On six measured capacitors it did worse than guessing, being about 60 m²/F too low for two of amorphous Al₂O₃, for which sapphire stood in, and from 7 too low to 9 too high for the others. The permittivities were far better than guessing, but also missed the bars that were set beforehand: the static one through a few crystals with soft modes, and the electronic one narrowly.", "cell": {"method": "Both lattices are from r²SCAN+rVV10 in VASP, and the electrode is strained to fit the film. This is the pair's smallest fit, whose faces needn't be those that would grow. The learned potential PET-MAD, with D3's dispersion, relaxed 32 placings and chose the endings and how the two lie. The potential has no spin, so it held the electrode rigid, with stand-ins for any Fe or Co. r²SCAN+rVV10 in our DFT code then relaxed the stack to 0.01 eV/Å, within any symmetry that it nearly had, and with the electrode's last 3 Å held where that potential left it. In DFT the electrode started as a ferromagnet. It wasn't searched for unstable modes, and nothing tests whether the two would react.", "film": {"bulk_lattice_lengths_A": [4.185, 4.185, 4.185], "atoms": 66, "thickness_between_outer_atoms_A": 21.1, "plane_at_the_interface_before_relaxing": "3 Mg and 3 O"}, "electrode": {"bulk_lattice_lengths_A": [3.469, 3.469, 3.469], "atoms": 25, "thickness_between_outer_atoms_A": 8.2, "plane_at_the_interface_before_relaxing": "5 Ni", "strain_in_the_plane": "+2.4% and −1.5%"}, "shortest_distance_across": "2.20 Å, from the electrode's Ni to the film's O"}, "definitions": "The permittivity is along the film's normal. For a film of thickness t, 1/C per area is t/(ε ε₀) plus this one interface's inverse capacitance, and a capacitor's other interface adds its own. t counts from where the film would begin if all its atoms had the density of its middle, and each Å by which that plane is moved into the film adds 11.29/ε m²/F. A negative value only means that the film acts thinner than t. The added oxide thickness is the same quantity in Å of SiO₂. The electrode's imperfect screening is included. A small part of that, the Fermi level's rise within its bands, was worked out from its levels outside the program. Here t counts from 1.17 Å above the electrode's highest atom. Our DFT code's own output counts t from the input's dielectric_boundary, midway between the two sides, and lacks that small part, so it prints another value.", "with_relaxed_ions": {"method": "r²SCAN+rVV10, on 7×4 k-points with 0.15 eV of Gaussian smearing. A charged sheet over the film draws in 3×10¹² electrons per cm², and the values come from a straight line through the potential's change in the film. The ions relax in its field, at 0 K, with the film free along its normal and in shear but clamped in its plane. Constant forces cancel those that the first relaxation left.", "program": "Our DFT code (PAW, 500 eV)", "known_error": "The permittivity was a median of 4% from measurements at room temperature, on 39 crystals, but four of the five measured above 30 came out 18 to 110% too high. The inverse capacitance failed its check, and in trials on about 40 stacks a thicker film, a tighter relaxation or an electrode's finer k-mesh moved it by up to 0.8 m²/F, but for one that then fell into another structure.", "moment_of_the_cell_bohr_magnetons": 19.1, "errors_from_the_lines_bend_and_any_leak_alone": {"permittivity": 0.002, "inverse_capacitance_m2_per_F": 0.003}, "static_permittivity": 9.82, "inverse_interface_capacitance_m2_per_F": -1.5, "added_oxide_thickness_A": -0.5}, "with_frozen_ions": {"method": "r²SCAN+rVV10, on 7×4 k-points with 0.15 eV of Gaussian smearing. A charged sheet over the film draws in 3×10¹² electrons per cm², and the values come from a straight line through the potential's change in the film. The ions are frozen.", "program": "Our DFT code (PAW, 500 eV)", "known_error": "The permittivity was 5% too high on average, against 36 measured crystals. This inverse capacitance wasn't compared with measurements. A k-mesh twice as fine moved it by up to 0.3 m²/F on ten electrodes. VASP repeated it within 0.5 on five of the six stacks that had a value in both codes.", "moment_of_the_cell_bohr_magnetons": 19.1, "errors_from_the_lines_bend_and_any_leak_alone": {"permittivity": 0.002, "inverse_capacitance_m2_per_F": 0.03}, "electronic_permittivity": 3.02, "inverse_interface_capacitance_m2_per_F": -1.1, "added_oxide_thickness_A": -0.4}, "bulk_crystal": {"method": "The dielectric response of the film's bulk crystal in r²SCAN+rVV10, along the film's normal, at 0 K and in a fixed cell", "program": "our DFT code", "known_error": "Against measurements, the electronic value was 5% too high on average (41 crystals). The static one was a median of 5% off (43), but up to 60% too high where a mode is soft, and over three times too high in rutile.", "pressure_at_this_lattice_GPa": 1.3, "static_permittivity": 9.38, "electronic_permittivity": 3.01}, "structure": {"about": "As relaxed above. The first 66 atoms are the film's.", "cell_in_the_plane_A": [[2.959, 2.959], [-5.918, 2.959]], "symbols": "Mg O Mg O Mg O Mg O Mg O Mg O Mg O Mg O Mg O Mg O Mg O Mg O Mg O Mg O Mg O Mg O Mg O Mg O Mg O Mg O Mg O Mg O Mg O Mg O Mg O Mg O Mg O Mg O Mg O Mg O Mg O Mg O Mg O Ni Ni Ni Ni Ni Ni Ni Ni Ni Ni Ni Ni Ni Ni Ni Ni Ni Ni Ni Ni Ni Ni Ni Ni Ni", "positions_A": "-3.26 2.28 37.44; -1.78 3.76 37.48; -1.78 3.76 35.36; -0.30 2.28 35.35; -3.26 2.28 33.25; -1.78 3.76 33.26; -1.78 3.76 31.15; -3.26 2.28 31.15; -3.26 2.28 29.05; -1.78 3.76 29.05; -1.78 3.76 26.95; -3.26 5.24 26.95; -3.26 2.28 24.85; -1.78 3.76 24.85; -1.78 3.76 22.75; -0.30 2.28 22.75; -3.26 2.28 20.65; -1.78 3.76 20.65; -1.78 3.76 18.55; -3.26 2.28 18.55; -3.25 2.27 16.46; -1.79 3.77 16.42; 2.66 2.28 37.44; 1.18 0.80 37.48; 1.18 0.80 35.36; -3.26 2.28 35.35; 2.66 2.28 33.25; 1.18 0.80 33.26; 1.18 0.80 31.15; -0.30 -0.68 31.15; -3.26 5.24 29.05; 1.18 0.80 29.05; 1.18 0.80 26.95; -0.30 2.28 26.95; -0.30 -0.68 24.85; 1.18 0.80 24.85; 1.18 0.80 22.75; -3.26 2.28 22.75; -3.26 5.24 20.65; 1.18 0.80 20.65; -4.74 3.76 18.55; -3.25 5.23 18.54; -6.23 2.29 16.43; -4.71 3.74 16.42; -0.30 2.28 37.44; -1.78 0.80 37.48; -1.78 0.80 35.36; 2.66 2.28 35.35; -0.30 2.28 33.25; -1.78 0.80 33.26; -1.78 0.80 31.15; -0.30 2.28 31.15; -0.30 2.28 29.05; -1.78 0.80 29.05; -1.78 0.80 26.95; -3.26 2.28 26.95; -0.30 2.28 24.85; -1.78 0.80 24.85; -1.78 0.80 22.75; -3.26 5.24 22.75; -0.30 2.28 20.65; -1.78 0.80 20.65; -1.78 0.80 18.55; -0.30 2.28 18.55; -0.30 2.28 16.40; -1.78 0.81 16.49; 0.28 0.87 6.00; 2.26 2.84 7.99; -1.12 1.25 9.97; 0.26 0.81 11.95; 2.17 2.81 13.86; -1.49 2.64 6.00; -2.48 1.66 7.99; -2.92 3.01 10.01; -1.57 2.63 11.98; -2.50 1.56 13.95; 0.88 3.23 6.00; -0.11 2.25 7.99; -0.55 3.62 9.99; 0.83 3.20 11.90; -0.18 2.20 13.79; -3.27 4.42 6.00; -4.25 3.43 7.99; 1.26 1.82 9.98; -3.31 4.36 12.06; -4.39 3.43 14.18; -3.86 2.05 6.00; -1.89 4.02 7.99; -2.30 5.36 10.00; -3.92 2.02 12.09; -1.93 3.93 14.23"}, "run_times": ["structure search with the learned potential PET-MAD and D3 (91 atoms): 83 s on 16 vCPUs (Intel Xeon).", "r²SCAN+rVV10 relaxation of the stack in our DFT code (91 atoms): 1,540 s on 16 vCPUs (AMD EPYC).", "r²SCAN+rVV10 gating of the stack with frozen ions in our DFT code (91 atoms): 672 s on 32 vCPUs (AMD EPYC).", "r²SCAN+rVV10 gating of the stack with relaxed ions in our DFT code (91 atoms): 3,671 s on 60 vCPUs (Intel Xeon).", "r²SCAN+rVV10 dielectric response of the bulk crystal in our DFT code (2 atoms): 12 s on 16 vCPUs (AMD EPYC)."]}